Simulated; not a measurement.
{"formula": "La8PdAg2", "space_group": "C2/m", "property": "plasma frequency and Fermi velocity", "method": {"name": "r²SCAN", "program": "The DFT code and BoltzTraP2 26.3.1", "known_error": "In our tests on 28 metals, its plasma frequencies missed the measured ones by 13% in the median and were mostly too high, most of all in the magnets Fe and FeSn, at 1.7 and 2.6 times the measured."}, "notes": ["BoltzTraP2 interpolated the bands from 1334 irreducible k-points. The sums over the Fermi surface are at 300 K, without spin–orbit coupling. The plasma frequency is Drude's, unscreened. All electrons are taken to have one mean free path λ, which isn't calculated. Correlations that make electrons heavier are left out."], "values": {"plasma_frequency_eV": 2.32, "rms_fermi_velocity_1e5_m_per_s": 2.83, "resistivity_times_mean_free_path_1e-16_ohm_m2": 27.6, "lowest_plasma_frequency_eV": 2.09, "highest_plasma_frequency_eV": 2.61, "resistivity_times_mean_free_path_along_best_axis_1e-16_ohm_m2": 23.3, "resistivity_times_mean_free_path_along_worst_axis_1e-16_ohm_m2": 33.0}, "structure": {"cell": {"a": 19.197, "b": 5.398, "c": 7.061, "beta": 109.99}, "sites": [["La", "4i", 0.0896, 0, 0.46], ["La", "4i", 0.1679, 0, 0.0129], ["La", "4i", 0.2969, 0, 0.6666], ["La", "4i", 0.4798, 0, 0.2032], ["Pd", "2a", 0, 0, 0], ["Ag", "4i", 0.331, 0, 0.2661]], "relaxed_in": "r²SCAN", "starting_structure": "a calculated one from the Alexandria database"}, "ground_state": {"method": "r²SCAN", "program": "dft", "energy_above_hull_meV_per_atom": 25, "magnetic_order": "none"}, "notes_on_the_results": {"notes": ["The plasma frequency is 2.61 eV at 4° from c, 2.24 along b and 2.09 at 4° from the normal to the bc plane, with a root mean square of 2.32. On their own k-mesh, these sums have 0.81 states per eV and atom at the Fermi level.", "The resistivity times λ is 23.3 × 10⁻¹⁶ Ω m² at 11° from c, 28.1 along b and 33.0 at 11° from the normal to the bc plane, with a harmonic mean of 27.6."]}, "run_times": {"this_property": ["r²SCAN single point with band energies, 7 runs (11 atoms, 144 k-points): from 25 s (bands at 70 k-points) to 2.1 min (bands at 1,334 k-points) on 16 vCPUs, summing to 6.7 min.", "BoltzTraP2, band interpolation and Boltzmann transport, 4 runs (11 atoms): from 2 s (9 bands, 70 irreducible k-points) to 7 s (10 bands, 1,334 irreducible k-points) on 4 vCPUs (AMD EPYC), summing to 14 s.", "Together these used 1.8 vCPU-hours."]}}